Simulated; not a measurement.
{"formula": "AgMg2WO6", "space_group": "P1", "property": "band gap", "method": {"name": "HSE06, without phonons or spin–orbit coupling, but for the values that name the coupling", "program": "dft", "known_error": "We have no test on such magnets, and in our tests on 44 magnetic insulators of 3d metals HSE06 missed the measured gap by 0.7 eV on average."}, "notes": ["That is with the moments along c, and is only an estimate, since a magnet's band edges may be other states in the two methods.", "Coordinates of k are in the reciprocal axes of the conventional cell.", "The remaining notes are on the crystal's structure and ground state.", "r²SCAN can choose the wrong magnetic order, or give one to a crystal that really has none."], "caution": "The crystal's structure or ground state is in some doubt; see the notes after the results.", "structure": {"cell": {"a": 5.146, "b": 5.293, "c": 5.548, "alpha": 62.98, "beta": 89.65, "gamma": 61.29}, "sites": [["Ag", "1a", 0, 0, 0], ["Mg", "1a", 0.28, 0.4323, 0.8562], ["Mg", "1a", 0.782, 0.4368, 0.3603], ["W", "1a", 0.4881, 0.0266, 0.4669], ["O", "1a", 0.0888, 0.2411, 0.1747], ["O", "1a", 0.2143, 0.2119, 0.6518], ["O", "1a", 0.4325, 0.4494, 0.1929], ["O", "1a", 0.5269, 0.6122, 0.6206], ["O", "1a", 0.664, 0.9146, 0.1799], ["O", "1a", 0.8561, 0.905, 0.6653]], "relaxed_in": "r²SCAN", "starting_structure": "a calculated one from the Materials Project"}, "values": {"band_gap_eV": 1.37, "gap_type": "direct", "valence_top_at": "zone-boundary point k = (0, 0.5, 0)", "conduction_bottom_at": "zone-boundary point k = (0, 0.5, 0)", "least_direct_gap_eV": 1.37, "band_gap_with_spin_orbit_eV": 1.37, "sizes_of_the_largest_moments_within_atomic_spheres_μB": {"Ag": 0.45, "O": 0.21}}, "ground_state": {"method": "r²SCAN", "program": "dft", "energy_above_hull_meV_per_atom": 96, "band_gap_eV": 0.35, "band_gap_with_spin_orbit_eV": 0.35, "magnetic_order": "ferromagnetic"}, "notes_on_the_results": {"notes": ["Both edges belong to the minority spin.", "Spin–orbit coupling doesn't change the gap in r²SCAN on this structure, and so is taken not to change HSE06's.", "The coupling changes the ground state's gap by at most a third, and on average narrows its direct gaps by under a third of the least one, so the bands are taken not to be inverted by it.", "The remaining notes are on the crystal's structure and ground state.", "Learned potentials relaxed some other structures of this formula and put them higher, and DFT didn't calculate them, so one may still be lower."]}, "run_times": {"this_property": ["HSE06 single point with band energies (10 atoms, 4×4×4 k-mesh, bands at 1 k-point, spin-polarised): 23 s on 16 vCPUs (AMD EPYC)."]}}